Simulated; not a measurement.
{"formula": "Cd2ZnTe3", "space_group": "Cc", "property": "refractive index and optical absorption", "method": {"name": "r²SCAN+rVV10 by independent particles, moved to HSE06's gap, without excitons, local fields, phonons or spin–orbit coupling", "program": "dft", "known_error": "In our tests on 54 crystals with direct gaps over 1.2 eV, it missed the refractive index measured below the gap by 3% on average, while Abbe numbers were about a quarter too high, and absorption near the edge was often only half the measured."}, "notes": ["The onsets share the error of HSE06's gap. In our tests on 150 semiconductors to which it gave 1 to 4 eV, HSE06 missed the measured gap by 0.3 eV on average, and was up to about 1 eV too narrow in ionic ones.", "The remaining notes are on the crystal's structure and ground state.", "The gap in r²SCAN+rVV10 is typically 20 to 30% too narrow, by our tests.", "With spin–orbit coupling a gap in r²SCAN+rVV10 is usually too narrow, so it needn't be nearer the real one than the gap without."], "caution": "Some of these results are doubtful; see the notes after them.", "structure": {"cell": {"a": 7.791, "b": 13.542, "c": 7.771, "beta": 109.16}, "sites": [["Cd", "4a", 0, 0.0845, 0], ["Cd", "4a", 0.0022, 0.2542, 0.4994], ["Zn", "4a", 0.0006, 0.4203, 0.9987], ["Te", "4a", 0.1166, 0.4253, 0.3602], ["Te", "4a", 0.1208, 0.2601, 0.8823], ["Te", "4a", 0.1423, 0.0843, 0.3832]], "relaxed_in": "r²SCAN+rVV10", "starting_structure": "a calculated one from the Alexandria database"}, "values": {"refractive_index_at_long_wavelengths": 2.7, "electronic_permittivity": 7.31, "refractive_index_at_589_nm": 3.05, "refractive_index_at_589_nm_by_polarisation": {"at 15° from c": 3.04, "at 34° from a": 3.05, "along b": 3.05}, "birefringence_at_long_wavelengths": 0.011, "birefringence_at_589_nm": 0.018, "abbe_number": null, "onset_of_direct_absorption_at_1_per_μm_eV": 1.8, "onset_above_band_gap_eV": 0.04, "onset_of_direct_absorption_at_10_per_μm_eV": 2.95, "direct_absorption_at_589_nm_per_μm": 3.5, "efficiency_of_an_ideal_solar_cell_0.5_μm_thick_by_direct_absorption_percent": 25.8}, "ground_state": {"method": "r²SCAN+rVV10", "program": "dft", "energy_above_hull_meV_per_atom": 4, "magnetic_order": "none"}, "notes_on_the_results": {"notes": ["Every transition is moved up by 0.42 eV, which makes the least direct gap 1.76 eV, as in HSE06. That is also its band gap.", "The transition across r²SCAN+rVV10's least direct gap, at Γ, is allowed: its Kane energy 2|p|²/m is 12.95 eV, as a mean over polarisations. That is summed over the 3 transitions within about 0.03 eV of the lowest.", "The polarisations' onsets lie close together: their spread, from where one reaches 1 per μm to where all do, is 0.01 eV.", "Up to 9 eV, the mean ε₂, smoothed, has peaks of 8.8 at 3.6 eV, 17 at 5.2 eV and 9.0 at 6.6 eV.", "Light of 589 nm lies above the direct gap, so the index there is the real part of a complex one, which we haven't tested and which can change fast with the wavelength. The mean index rises by 0.1123 from 656 to 486 nm, for an Abbe number of 18.2, which doesn't count, since the crystal absorbs at or near those wavelengths.", "Sunlight (AM1.5G) offers 20.6 mA/cm² above the band gap of 1.76 eV, of which a film 500 nm thick on a mirror, with no reflection at its front, absorbs 19.1. With only the radiative loss of a perfect absorber with that gap, a film's efficiency would be 25.8%.", "Spin–orbit coupling, which is left out, narrows the least direct gap by 0.29 eV, and may move the onsets by as much. The absorption at 589 nm could then be much stronger."]}, "run_times": {"this_property": ["HSE06 single point (12 atoms, 36 k-points): 32 s on 16 vCPUs (Intel Xeon).", "r²SCAN+rVV10 single point with independent-particle optics, 2 runs (12 atoms, 45 k-points): 66 s (1 k-point for the optics, 20 empty bands) and 26 min (68 empty bands) on 4 vCPUs (AMD EPYC).", "Together these used 2.0 vCPU-hours."]}}